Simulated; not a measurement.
{"formula": "BaGeSiS4", "space_group": "P2_1/m", "property": "lattice thermal conductivity", "of": {"temperature_K": 300}, "method": {"name": "the phonons' Boltzmann equation with three-phonon, four-phonon and isotope scattering, and wave-like tunnelling between branches, on forces from r²SCAN+rVV10", "program": "The DFT code, phono3py 4.13 and FourPhonon 1.3, with our own scripts for the force constants", "known_error": "In our test of r²SCAN near 300 K on 44 crystals that are bonded in three dimensions, it lay typically 13% above single crystals' measured values and 50% above polycrystals', and one in ten was off by a factor of 2."}, "notes": ["The crystal is taken as perfectly ordered, and any mixing of its elements on one kind of site, as in a solid solution, would usually lower the conductivity, and greatly if their masses differ widely.", "The conductivity is a mean over directions, for the perfect lattice as it is at 0 K, whether or not that survives to this temperature.", "The force constants were fitted to the forces in 100 randomly displaced supercells, with Born charges found by perturbation theory with r²SCAN.", "The strongest bonds set the cubic forces' share, which says little of a loosely held atom.", "The carriers' medians are weighted by the heat that each mode carries, and that of the free path needn't be the product of the other two. These medians follow whichever modes still carry the heat, so more scattering can raise them.", "The carriers' speed along a direction is only its part that way, and the figures that name no direction are of the mean.", "Branches are counted from the lowest at each wavevector.", "The phonons' mesh has 567 wavevectors, and a listed mode's share of the heat is that of all its equivalent wavevectors together. The modes nearest Γ also stand for the longer waves that the mesh misses, so their shares, and those of the lowest frequencies, depend on the mesh.", "Tunnelling between branches is in the conductivity, and is left out of the shares of the heat and of the medians.", "An element's sites are numbered in the order in which the structure lists them.", "Wavevectors q are in the reciprocal axes of the conventional cell.", "The remaining notes are on the crystal's structure and ground state.", "The gap in r²SCAN+rVV10 is typically 20 to 30% too narrow, by our tests."], "values": {"conductivity_W_per_m_K": 2.0, "conductivity_by_axis_W_per_m_K": {"a": 1.7, "b": 2.7, "c": 1.3}, "principal_conductivities_W_per_m_K": [1.2, 2.0, 2.7], "isotopically_pure_conductivity_W_per_m_K": 2.0, "conductivity_in_100_nm_grains_W_per_m_K": 1.4, "conductivity_by_axis_within_one_100_nm_grain_W_per_m_K": {"a": 1.2, "b": 2.1, "c": 0.86}, "frequency_below_which_heat_is_carried_in_100_nm_grains_cm-1": {"50%": 39, "90%": 159}, "percent_of_heat_by_the_lowest_three_branches_in_100_nm_grains": 70, "lattice_thermal_diffusivity_mm2_per_s": 1.4, "isochoric_heat_capacity_MJ_per_m3_K": 1.44, "heat_carriers": {"median_free_path_nm": 33, "median_speed_km_per_s": 2.2, "median_lifetime_ps": 12, "percent_of_heat_capacity_that_carries_half_the_heat": 0.79}, "heat_carriers_along_the_best_direction": {"median_speed_km_per_s": 1.8, "median_lifetime_ps": 9.7, "percent_of_heat_capacity_that_carries_half_the_heat": 0.66}, "heat_carriers_along_the_worst_direction": {"median_speed_km_per_s": 1.6, "median_lifetime_ps": 19, "percent_of_heat_capacity_that_carries_half_the_heat": 0.23}, "frequency_below_which_heat_is_carried_cm-1": {"50%": 33, "90%": 109}, "percent_of_heat_by_frequency_cm-1": {"0 to 50": 75, "50 to 100": 14, "100 to 150": 3, "150 to 200": 1, "200 to 250": 1, "250 to 300": 1, "over 300": 4}, "percent_of_heat_by_branch": {"1": 29, "2": 28, "3": 22, "4": 1, "5": 1, "6": 1, "7 to 42": 17}, "modes_that_carry_the_most_heat": [{"branch": 3, "at": "q = (1/9, 1/9, −1/7)", "equivalent_wavevectors": 4, "frequency_cm-1": 31, "speed_km_per_s": 4.3, "lifetime_ps": 19, "percent_of_heat": 2.5}, {"branch": 3, "at": "q = (1/9, 0, 0)", "equivalent_wavevectors": 2, "frequency_cm-1": 21, "speed_km_per_s": 4.1, "lifetime_ps": 39, "percent_of_heat": 2.3}, {"branch": 3, "at": "q = (1/9, 1/9, 0)", "equivalent_wavevectors": 4, "frequency_cm-1": 32, "speed_km_per_s": 4.4, "lifetime_ps": 17, "percent_of_heat": 2.2}, {"branch": 3, "at": "q = (0, 1/9, 0)", "equivalent_wavevectors": 2, "frequency_cm-1": 29, "speed_km_per_s": 4.8, "lifetime_ps": 22, "percent_of_heat": 2.1}, {"branch": 2, "at": "q = (1/9, 0, −1/7)", "equivalent_wavevectors": 2, "frequency_cm-1": 13, "speed_km_per_s": 2.6, "lifetime_ps": 66, "percent_of_heat": 1.9}, {"branch": 2, "at": "q = (0, 0, 1/7)", "equivalent_wavevectors": 2, "frequency_cm-1": 13, "speed_km_per_s": 2.6, "lifetime_ps": 65, "percent_of_heat": 1.9}, {"branch": 2, "at": "q = (1/9, 1/9, 0)", "equivalent_wavevectors": 4, "frequency_cm-1": 22, "speed_km_per_s": 2.9, "lifetime_ps": 31, "percent_of_heat": 1.8}, {"branch": 3, "at": "q = (0, 1/9, 1/7)", "equivalent_wavevectors": 4, "frequency_cm-1": 35, "speed_km_per_s": 4.1, "lifetime_ps": 14, "percent_of_heat": 1.7}], "heat_capacity_weighted_anharmonic_linewidth_percent_of_frequency": 2.9, "cubic_forces_at_classical_thermal_displacements_percent_of_harmonic": 17, "four_phonon_percent_of_heat_carrying_phonons_scattering": 7, "tunnelling_percent_of_conductivity": 6}, "structure": {"cell": {"a": 7.403, "b": 6.544, "c": 7.725, "beta": 108.06}, "sites": [["Ba", "2e", 0.012, 0.25, 0.2469], ["Ge", "2e", 0.4877, 0.25, 0.2362], ["Si", "2e", 0.309, 0.25, 0.7721], ["S", "2e", 0.072, 0.25, 0.8646], ["S", "2e", 0.585, 0.25, 0.9694], ["S", "4f", 0.2856, 0.5049, 0.5933]], "relaxed_in": "r²SCAN+rVV10", "starting_structure": "a calculated one from the Alexandria database"}, "ground_state": {"method": "r²SCAN+rVV10", "program": "dft", "energy_above_hull_meV_per_atom": 30, "magnetic_order": "none"}, "notes_on_the_results": {"notes": ["The direction of the lowest principal value lies 20° from c.", "The conductivity would be 8% higher without four-phonon scattering, and 1% lower in the relaxation-time approximation.", "Our own correction for the longest sound waves, which phono3py's mesh samples poorly, gives 13% of the conductivity.", "The grains' walls are taken to scatter every phonon. The conductivity in grains includes 0.13 W/(m K) of tunnelling, which was calculated again with the walls' scattering added to the modes' widths. The values by axis within one grain include tunnelling.", "Tunnelling isn't calculated again for the mean values without four-phonon scattering and with one isotope of each element, but is held at 0.13 W/(m K).", "By the fitted force constants, the lowest optical mode at Γ is 59 cm⁻¹, moving the atoms mostly along b, with 74% of its kinetic energy on Ba and 19% on Ge; and the lowest mode of the waves that double the cell, at q = (1/2, 0, 1/2), is 20 cm⁻¹, moving the atoms mostly along b, with 39% of its kinetic energy on S (20% on S3 and 14% on S2), 34% on Ba and 19% on Ge. Under 40 cm⁻¹ the fit can be off by tens of cm⁻¹, and can hide a weak instability. A mode can be low because its atoms are heavy, so these shares needn't show which atom is held most loosely.", "A separate calculation of its harmonic spectrum, by frozen waves, found no imaginary mode at its own wavevectors."]}, "run_times": {"this_property": ["Drawing of randomly displaced supercells: 1 s on 4 vCPUs (AMD EPYC).", "r²SCAN+rVV10 single point, 104 runs: from 6 s (42 atoms, 2×2×2 k-mesh) to 24 s (70 atoms, 9 k-points) on 16 vCPUs (AMD EPYC), summing to 21 min.", "r²SCAN DFPT permittivity and Born charges with their ground state (14 atoms, 40 k-points, further k-points of its own for the field's response): 30 s on 16 vCPUs (AMD EPYC).", "phono3py and FourPhonon, phonon Boltzmann transport with three-phonon scattering and randomly sampled four-phonon processes, after a fit of force constants to given forces (14 atoms, 567 three-phonon q-points): 4.8 min on 16 vCPUs (Intel Xeon).", "Together these used 7.1 vCPU-hours."]}}